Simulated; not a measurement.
{"formula": "AgGaSe2", "space_group": "Pmn2_1", "property": "electric field gradients and quadrupole couplings", "method": {"name": "r²SCAN+rVV10", "program": "dft", "known_error": "In our tests on 74 crystals, 83 quadrupole couplings of various elements lay typically 10% from the measured ones, and within 25% four times in five, though small ones can be far off."}, "notes": ["The gradients are for atoms at rest. Vzz is the tensor's principal value of largest size. A coupling is the size of eQVzz/h, for the isotope's tabulated quadrupole moment Q (Stone, IAEA, INDC(NDS)-0833, 2021). A site's number counts its element's sites in the structure's order.", "The remaining notes are on the crystal's structure and ground state.", "r²SCAN+rVV10 puts Cu's and Ag's filled d levels too high, so such a compound's gap is typically 0.6 to 1.1 eV too narrow, and can close."], "caution": "Some of these results are doubtful; see the notes after them.", "values": {"sites": {"Ag": {"Vzz_1e21_V_per_m2": 3.06, "asymmetry": 0.54}, "Ga": {"Vzz_1e21_V_per_m2": -7.47, "asymmetry": 0.1, "Vzz_axis": "towards a neighbouring Se", "isotope": "69Ga", "quadrupole_coupling_size_MHz": 30.9, "highest_NQR_line_MHz": 15.5}, "Se1": {"Vzz_1e21_V_per_m2": -16.0, "asymmetry": 0.01}, "Se2": {"Vzz_1e21_V_per_m2": 24.6, "asymmetry": 0.26}}}, "structure": {"cell": {"a": 4.056, "b": 8.348, "c": 5.857}, "sites": [["Ag", "2a", 0, 0.1417, 0], ["Ga", "2a", 0, 0.6294, 0.0336], ["Se", "2a", 0, 0.3902, 0.28], ["Se", "2a", 0, 0.8703, 0.2235]], "relaxed_in": "r²SCAN+rVV10", "starting_structure": "a calculated one from the Alexandria database"}, "ground_state": {"method": "r²SCAN+rVV10", "program": "dft", "energy_above_hull_meV_per_atom": 90, "magnetic_order": "none"}, "notes_on_the_results": {"notes": ["Among the atoms of Ga, Vzz lies along 2 different directions.", "By Löwdin's projections, Ga's p orbital along the axis of Vzz holds 0.60 electrons, and the two across it 0.55 each on average. These counts move charge from anions to cations, so they compare only between sites with like neighbours, and to about 0.03 electron. In our tests an imbalance of under 0.2 electron followed the gradient poorly.", "At Ag, Se1 and Se2, a coarser mesh of k-points may change the gradient by up to a quarter, or by 0.04 × 10²¹ V/m² where it is small.", "The remaining notes are on the crystal's structure and ground state.", "The crystal lies 90 meV per atom above another structure of this formula, a measured one (COD 1509351) in space group I-42d."]}, "run_times": {"this_property": ["r²SCAN+rVV10 single point with electric field gradients, 2 runs (8 atoms): 21 s (936 k-points) and 30 s (1,960 k-points) on 16 vCPUs (AMD EPYC).", "r²SCAN+rVV10 single point (8 atoms, 432 k-points): 54 s on 4 vCPUs (AMD EPYC).", "Together these used 17 vCPU-minutes."]}}